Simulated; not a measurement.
{"formula": "Sc3MoO7", "space_group": "C222_1", "property": "vacancy", "of": {"defect": "O vacancy", "charge": 0}, "method": {"name": "r²SCAN+U (U = 2.7 eV on Mo) supercell, relaxed in a fixed cell", "program": "dft", "known_error": ""}, "notes": ["Only the neutral defect was calculated, though in a crystal with a gap a charged one may cost less.", "An element's sites are numbered in the order in which the structure lists them.", "The remaining notes are on the crystal's structure and ground state.", "The gap in r²SCAN+U may be too narrow, but a U on Mo or W can also open a gap in a crystal that is really a metal.", "r²SCAN+U can choose the wrong magnetic order, or give one to a crystal that really has none.", "A U can give moments to a compound with one d electron that really has none, as it does the metal SrVO₃, and VO₂, whose ions really pair."], "caution": "The crystal's structure or ground state is in some doubt; see the notes after the results.", "structure": {"cell": {"a": 7.177, "b": 9.969, "c": 7.013}, "sites": [["Sc", "4a", 0.0437, 0, 0], ["Sc", "8c", 0.2298, 0.2653, 0.7571], ["Mo", "4a", 0.5055, 0, 0], ["O", "4b", 0, 0.1299, 0.25], ["O", "4b", 0, 0.5872, 0.25], ["O", "4b", 0, 0.8596, 0.25], ["O", "8c", 0.188, 0.3685, 0.0436], ["O", "8c", 0.2114, 0.3763, 0.4702]], "relaxed_in": "r²SCAN+U (U = 2.7 eV on Mo)", "starting_structure": "a calculated one from the Alexandria database"}, "values": {"formation_energy_with_its_atom_put_in_its_element_eV": null, "element_as": null, "change_of_net_moment_muB": null}, "ground_state": {"method": "r²SCAN+U", "program": "dft", "energy_above_hull_meV_per_atom": 78, "magnetic_order": "ferromagnetic", "kind_of_order_is_decided_in_this_method": false}, "notes_on_the_results": {"notes": ["Its energy isn't settled. Of the 45 atoms over 5.0 Å away, it moves 7 by more than the 0.5 Å that is allowed. The largest such move is O's 1.49 Å, so the supercell may be too small for it, or the crystal unstable. The crystal itself has a lower form, into which the defect lets it relax. With the atom put back, the supercell of 88 atoms relaxes to 11 meV per atom under the crystal, or 0.99 eV in all. There O has moved furthest, by 1.68 Å, and to within 0.1 Å the space group is P1. It changes how the orbitals are filled over 5.0 Å away, so the supercell has left the crystal's state. In a supercell of 88 atoms that repeats every 10.0 Å, the calculation gave 2.37 eV for the vacancy on O5, against O₂'s fitted energy. The vacancy is set against the supercell relaxed without it, which lies 0.99 eV under the undistorted crystal. The cell's net moment changed by +2.00 μB. A lone vacancy's energy in this crystal may be very different, so nothing here counts as a value. A learned potential (PET-OMat) finds the crystal itself ready to distort, as DFT does, so DFT started from the undistorted crystal. Other minima weren't looked for, and one may be lower.", "The remaining notes are on the crystal's structure and ground state.", "The magnetic order is undecided, since the lowest states are too close to rank with confidence.", "The gap depends on the order: in r²SCAN+U and on the same k-points, another state, with opposed spins and no net moment, has a gap that is 0.27 eV wider."]}, "run_times": {"this_property": ["The learned potential PET-OMat, relaxations of a supercell with a vacancy (87 atoms, 5 defect positions): 2.4 min on 16 vCPUs (AMD EPYC).", "r²SCAN+U relaxation in a fixed cell, 3 runs (87 atoms, 9 k-points, spin-polarised): from 16 s (17 steps) to 34 s (31 steps) on one H100 GPU, summing to 82 s.", "r²SCAN+U relaxation in a fixed cell, 11 runs (9 k-points, spin-polarised): from 4.2 min (87 atoms, 18 steps) to 15 min (87 atoms, 28 steps) on 16 vCPUs, summing to 89 min.", "r²SCAN+U single point, 2 runs (22 atoms, spin-polarised): 13 s (36 k-points) and 43 s (64 k-points) on 4 vCPUs.", "r²SCAN+U single point, 2 runs (16 k-points, spin-polarised): 1.7 min (87 atoms) and 1.7 min (88 atoms) on 16 vCPUs.", "Together these used 25 vCPU-hours and 82 s of an H100.", "Its runs, timed or not, include those on the perfect crystal, but not any shared ones behind its element's energy."]}}